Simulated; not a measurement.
{"formula": "Au8In2Si", "space_group": "Cm", "property": "orbital make-up of the electronic states", "method": {"name": "r²SCAN, with Löwdin's projections of the states", "program": "our DFT code", "known_error": "In our tests on 61 crystals, our DFT code and VASP agreed within 0.05 eV on a centre and 1 point on a share nine times in ten, but another choice of orbitals often changes a share by 10 to 60% of itself, and typically moves a centre by 0.1 eV, or by 0.3 for an early metal's d and 0.7 for a metal's p."}, "notes": ["Our DFT code projects the states on free atoms' orbitals, made orthogonal by Löwdin's method, and our own script averages over energy, so counts and shares are approximate.", "A shell's centre is the mean energy of the middle 80% of its filled states, over all its element's atoms, and its marks are the means around their 10% and 90% points. Its count includes its share of the bonds, so a formally empty shell has one too.", "Energies are from the Fermi level, and states are counted down to −12 eV, or −17 for In 5s, In 5p and Si 3p. A shell may have gaps between its marks, so its centre is a mean and needn't be a level. Weight in a distant band can pull a mark far out, and the centre too.", "Densities of states are of both spins, and are converged to about 5%, except beside narrow peaks and in dips. Those at the Fermi level are averaged over about 0.1 eV, so beside a steep edge they take in its tail.", "The rest of the states lies in shells that aren't named, such as most elements' outer s, or in no orbital, as between the atoms. Most metals' empty p shells aren't projected on, so their neighbours' counts and shares take in part of that weight.", "These states are calculated without spin–orbit coupling, which would split Au 5d and In 5p."], "values": {"filled_shells": {"Au 5d": {"electrons_per_atom": 9.7, "centre_eV": -4.76, "lower_mark_eV": -6.5, "upper_mark_eV": -3.0}, "In 5s": {"electrons_per_atom": 1.4, "centre_eV": -5.67, "lower_mark_eV": -8.7, "upper_mark_eV": -0.9}, "In 5p": {"electrons_per_atom": 2.3, "centre_eV": -3.97, "lower_mark_eV": -7.5, "upper_mark_eV": -0.5}, "Si 3p": {"electrons_per_atom": 2.9, "centre_eV": -4.63, "lower_mark_eV": -7.6, "upper_mark_eV": -0.8}}, "states_at_the_fermi_level_per_eV_per_atom": 0.27, "mean_states_per_eV_per_atom_in_ranges_from_the_fermi_level": {"−1.5 to 0 eV": 0.31, "−0.3 to 0 eV": 0.33, "0 to 0.3 eV": 0.28, "0 to 1.5 eV": 0.31}, "shares_at_the_fermi_level_percent": {"In 5p": 25, "Au 5d": 22, "Si 3p": 11, "In 5s": 8, "the rest": 34}, "states_at_the_fermi_level_per_eV_per_atom_of_its_element": {"Au 5d": 0.083, "In 5s": 0.12, "In 5p": 0.37, "Si 3p": 0.31}}, "structure": {"cell": {"a": 5.699, "b": 15.776, "c": 5.322, "beta": 118.91}, "sites": [["Au", "2a", 0, 0, 0], ["Au", "2a", 0.5011, 0, 0.5047], ["Au", "4b", 0.0979, 0.2667, 0.765], ["Au", "4b", 0.2267, 0.3578, 0.3721], ["Au", "4b", 0.2825, 0.0967, 0.7871], ["In", "4b", 0.1393, 0.1705, 0.226], ["Si", "2a", 0.6499, 0, 0.1244]], "relaxed_in": "r²SCAN", "starting_structure": "a calculated one from the Alexandria database"}, "ground_state": {"method": "r²SCAN", "program": "our DFT code", "energy_above_hull_meV_per_atom": 44, "magnetic_order": "none"}, "notes_on_the_results": {"notes": ["Within 1.5 eV of the Fermi level the density of states, per eV and atom and averaged over about 0.1 eV, is highest (0.35) at +1.00 eV. Within 1.5 eV of the Fermi level it is lowest (0.27) at the Fermi level."]}, "run_times": {"this_property": ["Our DFT code, r²SCAN single point with density of states (11 atoms, 8×8×8 k-mesh, 15×15×15 k-mesh for the density of states): 7.2 min on 16 vCPUs (Intel Xeon)."]}}